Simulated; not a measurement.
{"fragment": "HI", "formula": "HI", "covered_by": "O*, 10 in the cell, or 10.7 a nm²", "face": "NiAl(110)", "about": "Part of a network of reactions for the thermal atomic layer deposition of NiAl on itself. The slab was cut from the crystal at rev-vdW-DF2's lattice (a = 2.881 Å), and is 6.2 Å thick, with its lowest 50% of atoms held and Al and Ni outermost. In rev-vdW-DF2 it had the lowest surface energy of 8 endings of 5 low-index faces that aren't polar, each in its smallest cell, at chemical potentials midway between those of the film's equilibria with its two neighbouring solids. In rev-vdW-DF2's tests of this slab with Cl, CO and an adatom, a finer k-mesh than the energies' moved an energy of adsorption by up to 0.02 eV (1.2%), a wider cell (where the site was the same) by 0.01 eV (1.1%), and more held layers by 0.04 eV (2.9%), where the percentages are of those energies' mean size.", "method": "Plane-wave PAW DFT in our DFT code. rev-vdW-DF2 made the structures and vibrations, from starts that learned potentials proposed, and r²SCAN+rVV10, optB88-vdW and RPBE are single points on those structures. optB88-vdW is close kin to rev-vdW-DF2, so their agreement shows little. RPBE has no dispersion, so it binds large fragments too weakly, to the slab and to each other. A star marks what is adsorbed. Energies are electronic, with no zero-point energy unless they say so. PET-MAD ran with D3 dispersion. The slab is Al32Ni32, with its lowest 32 atoms held, in a cell of 0.94 nm² by 25 Å, with a dipole correction. Its k-mesh is 2×2 shifted for structures and 3×3 for energies, which are extrapolated from a Gaussian smearing of 0.2 eV. Each energy had a search for lower electronic states. rev-vdW-DF2's also tested for a magnet, and the other methods have spin only where it found one. In a bond or a structure the slab's atoms are marked (s) and the layer's (l), and z is from the slab's highest atom under the layer alone. Atoms count as bonded within 1.22 times the sum of their covalent radii plus 0.1 Å, and hollows of different stacking aren't told apart. Wavenumbers are with the slab held still, so by the reduced mass the stretch of a bond to one of its atoms is too low, by up to about half where that atom is much the lighter. The layer is held still too, so the stretch of a heavy atom's bond to one of its light atoms can be several times too low. The layer's copies are spectators, and whatever the equation names is added to them. Every structure has that same count, which stay whole on the slab but are arranged anew, and its energy is taken against the layer alone, as its own search arranged it, which needn't be the lowest way. What is added can squeeze the spectators into the rest of a small cell, which can cost more than on a wide face at this coverage. Only a metal atom that is added, bare or in a complex, may bond to spectators, and not if one of its ligands is their like. Any other bond to one counts as another species, and so as another step. Whether such a layer would form, or last at a process's temperature, isn't tested here.", "the_layer_alone_in_rev-vdW-DF2": {"copies_by_their_bonds": {"O to 2 Al and 1 Ni": 8, "O to 2 Al": 2}, "it_rebuilds_the_face": "It moves atoms of the slab by up to about 1.0 Å."}, "known_errors": ["Against 9 binding energies of H, O and small molecules on Ru, Rh and Ir, derived from measurements, the mean absolute error was 0.33 eV (29% of the mean size) in rev-vdW-DF2, 0.49 (43%) in r²SCAN+rVV10, 0.33 (29%) in optB88-vdW and 0.29 (25%) in RPBE. In rev-vdW-DF2, all of them were too strong. RPBE's error is mostly that of NH₃ and two alkanes, which it binds too weakly or not at all. In rev-vdW-DF2, 7 differences between them of over 0.2 eV (0.61 on average) were 25% off, and 100% had the right sign. So rev-vdW-DF2 missed our pass mark (0.2 eV and 25%, with differences under 50% off and 85% right in sign). Trends between faces are barely tested. No measured case had a halogen, a precursor or a large ligand, or was on Mo or a compound.", "That check is of clean faces. Among spectators only two values were checked, water's binding among O on Ru and CO's barrier to burning among O on Rh (with 0.44 of a layer, against the measured 0.5), and the mean absolute error was 0.18 eV (20% of the mean size) in rev-vdW-DF2, 0.33 (37%) in r²SCAN+rVV10, 0.18 (21%) in optB88-vdW and 0.27 (30%) in RPBE. These are too few for a pass.", "A lower arrangement may exist. A fragment that is no step's reactant has seldom had such a start.", "Of 161 random states and tops on covered faces, a search twice as long from another seed found one lower by over 0.1 eV for 29 (18%), by 1.12 eV at most, and only a higher one for 25. It found one for 1 of the 2 that had none.", "In 14 random cases with no spin in the narrower cells, VASP's r²SCAN+rVV10 gave the saddles' heights over their two ends within 0.008 eV of this program's on average (1.0% of their mean size), and 0.04 eV at worst."], "search": "The learned potential PET-MAD relaxed 56 starts, and then 48 changes to the lowest. Some were set aside, as it broke up (18 starts); it bonded to a spectator (12 starts); one of the slab's atoms left its site (1 start). Another learned potential relaxed the lowest again. DFT relaxed 5 of the proposed structures.", "reaction": "HI(g) → HI*", "its_energy_eV": {"covered": {"rev-vdW-DF2": -0.37, "r²SCAN+rVV10": -0.57, "optB88-vdW": -0.31, "RPBE": 0.25, "range": "0.82 eV, 219% of their mean size (0.26 eV without RPBE)", "signs": "differ, but only by RPBE's"}, "clean": {"rev-vdW-DF2": -0.36, "r²SCAN+rVV10": -0.37, "optB88-vdW": -0.4, "RPBE": 0.03}}, "rise_from_the_clean_face_eV": {"rev-vdW-DF2": -0.01, "r²SCAN+rVV10": -0.2, "optB88-vdW": 0.09, "RPBE": 0.22, "range": "0.42 eV, 323% of their mean size (0.29 eV without RPBE)", "signs": "differ"}, "in_rev-vdW-DF2": {"bonded": "no bond to the slab", "bonded_on_the_clean_face": "H to 1 Ni", "bonds_to_the_slab_Å": "none, and the nearest contact is 3.08 Å", "own_bonds_Å": {"I1–H2": 1.64}, "bader_charge_e": 0.14, "bader_charges_e": {"I1": 0.14, "H2": -0.0}, "work_function_eV": {"the_layer_alone": 5.43, "with_it": 5.02}, "wavenumbers_cm-1": "27 39 46 261 269 2128", "to_the_nearest_spectators_Å": ["I1–O(l) 3.14", "I1–O(l) 3.39", "I1–O(l) 4.13"], "structure_Å": "I1 0.00 0.00 1.94; H2 1.33 -0.94 2.13; O(l) -2.06 1.50 0.09; O(l) 2.34 -1.61 0.09; O(l) -0.42 3.76 0.27"}, "notes": ["HI* is bound differently on the clean face (H to 1 Ni), so the two faces' values are of unlike states."], "doubts": ["Some of these results are doubtful; see the notes after them."], "notes_on_the_results": {"doubts": ["HI*, with the layer, moves an atom of the slab by about 1.16 Å, so it doesn't simply lie on the face as that was cut.", "In rev-vdW-DF2 2 of 5 starts of HI* didn't stay as they were. The lowest of those became H* + I*, 1.20 eV below the given state, which may be short-lived.", "In rev-vdW-DF2 1 of 5 starts of HI* on the clean face didn't stay as they were. The lowest of those became H* + I*, 1.49 eV below the given state, which may be short-lived."]}, "run_times": ["a search for a fragment's layers with the learned potential PET-MAD (80 atoms): 1,300 s on 16 vCPUs (AMD EPYC).", "anneals by molecular dynamics, and relaxations with a learned potential, and not DFT (74 atoms): 142 s on one shared H100.", "relaxations with a learned potential, and not DFT, 2 runs (74 to 76 atoms): 2 s each on one shared H100.", "rev-vdW-DF2 relaxation of a slab in our DFT code, 10 runs (74 to 76 atoms): 39 to 338 s each on 16 vCPUs (AMD EPYC, Intel Xeon).", "rev-vdW-DF2 single point on a slab in our DFT code, with a search for lower electronic states, 4 runs (74 to 76 atoms): 32 to 292 s each on 16 vCPUs (AMD EPYC, Intel Xeon).", "a search for a fragment's poses with the learned potential PET-MAD (66 atoms): 133 s on 16 vCPUs (AMD EPYC).", "a search for a fragment's poses among spectators with the learned potential PET-MAD (76 atoms): 279 s on 16 vCPUs (AMD EPYC).", "r²SCAN+rVV10 single point on a slab in our DFT code, with a search for lower electronic states, 2 runs (74 to 76 atoms): 135 to 298 s each on 16 vCPUs (AMD EPYC, Intel Xeon).", "optB88-vdW single point on a slab in our DFT code, with a search for lower electronic states, 2 runs (74 to 76 atoms): 45 to 52 s each on 16 vCPUs (Intel Xeon).", "RPBE single point on a slab in our DFT code, with a search for lower electronic states, 2 runs (74 to 76 atoms): 23 to 39 s each on 16 vCPUs (AMD EPYC).", "rev-vdW-DF2 force constants of an adsorbate by finite differences in our DFT code (76 atoms): 163 s on 16 vCPUs (AMD EPYC)."]}